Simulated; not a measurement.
{"material": "amorphous B₇₄H₁₈N₈ at 2.446 g/cm³", "family": "covalent amorphous films", "design": {"base": "B", "second": "N", "second_percent": 8, "third": "H", "third_percent": 18, "fourth": null, "fourth_percent": 0, "packing": 102}, "nominal_atomic_percent": {"B": 74.0, "H": 18.0, "N": 8.0}, "method": "One cell of this glass, which learned potentials quenched from the melt and DFT then relaxed. One cell's values scatter about the glass's. Springs hindered gas molecules from forming while it was hot, and where there is Si they also hinder any O from bonding to C or H. The density is an input. So fast a quench leaves far more dangling bonds than a real film has, and the composition may really crystallise or unmix. VASP then calculated the cells in r²SCAN+rVV10 at one k-point, without spin. A cell counts as relaxed if no force is over 0.15 eV/Å. A learned potential proposes how the ions follow a strain or a field, and directions in which it slides are pinned. That can leave one cell's modulus a fifth too high. The moduli are Voigt's averages, an upper bound. Neighbours are counted within 0.4 Å of the sum of their covalent radii but not across four-membered rings, and their means are over the atoms other than hydrogen. The mean bond length averages each kind of bond's median, and leaves out bonds to hydrogen. The formation energy is from the elements' crystals and molecules, whose runs had their own cutoff and k-meshes, with no correction. The electrons' responses are plain r²SCAN's. The spectrum is of independent electrons on a finer mesh, with the empty bands raised by HSE06's shift. The index is at 633 nm, from ε∞ in a finite field, with that spectrum's dispersion. A defect's absorption can pull a cell's index below √ε∞.", "check_against_measurements": {"summary": "Against measurements on deposited films, at their measured densities, this method's mean error, and its root-mean-square error in a change, were: Young's modulus 15% high and 31% (9 cases, and 4 with no value); index 31% high and 76% (10 cases, and 7 with no value); dielectric constant κ 4% low and 23% (13 cases, and 1 with no value). Over amorphous materials of all sorts, they were 1% high and 2% for 50 bond lengths, and 1% high and 13% for 53 coordination numbers. The index did no better than predicting no change. No formation energy or thermal conductivity was compared.", "properties": {"Young's modulus": {"bar": "missed, with an error in a change of 31%, against a bar of 22% and 143% for predicting no change", "least_change_taken_as_resolved": "37%"}, "dielectric constant κ": {"bar": "missed, with an error in a change of 23%, against a bar of 15% and 40% for predicting no change", "least_change_taken_as_resolved": "27%"}, "mean bond length": {"bar": "missed, with an error in a change of 2.7% among films, against a bar of 2% and 22% for predicting no change", "least_change_taken_as_resolved": "4%"}, "mean coordination number": {"bar": "missed, with an error in a change of 13% (15% among films), against a bar of 10% and 69% for predicting no change", "least_change_taken_as_resolved": "17%"}}, "failed": {"refractive index": "an error in a change of 76%, against a bar of 3.5% and 18% for predicting no change"}}, "atoms_in_the_cell": {"B": 83, "H": 20, "N": 9}, "density_g_per_cm3": 2.446, "youngs_modulus_gpa": 351.746, "mean_coordination": 5.674, "mean_bond_length_angstrom": 1.745, "formation_energy_ev_per_atom": 0.04, "pressure_gpa": 13.511, "bulk_modulus_gpa": 212.095, "shear_modulus_gpa": 143.735, "hse06_gap_between_levels_at_gamma_ev": 0.578, "failures": ["It gave no response to a field. Its ε∞ was very uneven or far too large, as a level in the gap can make it, and is left out."], "structure_from_the_learned_potential": {"cubic_cell_side_angstrom": 8.914, "positions_angstrom": {"B": [[5.124, 4.461, 6.891], [6.924, 8.477, 7.293], [0.341, 6.043, 8.409], [2.813, 5.962, 0.77], [3.02, 5.36, 7.99], [5.377, 7.146, 0.511], [2.398, 7.785, 6.35], [0.753, 8.47, 3.122], [5.74, 1.064, 7.911], [7.783, 6.68, 2.777], [1.988, 2.446, 0.808], [4.953, 1.433, 3.435], [0.842, 6.777, 6.912], [0.431, 7.71, 8.459], [1.337, 8.77, 7.329], [7.684, 0.721, 4.853], [7.842, 5.356, 0.063], [2.472, 8.776, 3.274], [6.716, 2.337, 7.067], [5.107, 6.895, 6.246], [4.793, 1.626, 6.404], [6.255, 5.646, 0.606], [1.486, 0.138, 5.527], [7.371, 3.568, 8.46], [6.326, 8.598, 0.016], [7.622, 2.409, 0.859], [3.347, 2.407, 8.732], [1.27, 6.781, 0.843], [1.578, 5.098, 0.085], [0.52, 6.975, 2.324], [0.345, 0.826, 4.048], [8.131, 8.218, 2.047], [8.169, 0.128, 6.378], [1.691, 8.725, 0.095], [6.136, 2.548, 0.029], [6.72, 4.081, 6.991], [1.363, 5.148, 7.287], [3.203, 2.194, 7.089], [4.06, 3.336, 6.204], [3.837, 3.921, 7.88], [7.555, 5.239, 1.742], [6.25, 0.411, 2.459], [0.58, 2.665, 6.197], [4.613, 0.661, 5.052], [0.087, 6.9, 3.966], [7.391, 0.662, 1.136], [7.973, 8.347, 0.222], [6.172, 0.247, 4.216], [5.191, 8.047, 1.937], [6.216, 6.169, 2.348], [0.004, 8.359, 4.863], [4.614, 3.289, 0.489], [3.633, 3.732, 1.749], [5.72, 4.346, 8.552], [3.052, 6.005, 3.317], [4.026, 0.961, 7.902], [1.539, 1.769, 4.941], [4.929, 7.848, 4.734], [8.481, 3.891, 0.923], [3.744, 7.553, 3.411], [3.006, 5.382, 4.909], [6.713, 6.944, 8.446], [7.557, 3.518, 2.343], [7.963, 1.773, 6.179], [1.426, 5.775, 3.555], [5.712, 3.161, 5.957], [0.178, 1.314, 7.359], [8.731, 1.272, 0.102], [3.201, 8.486, 4.842], [8.651, 2.226, 4.639], [2.81, 7.708, 0.751], [3.524, 8.499, 1.985], [3.185, 8.421, 8.027], [4.435, 6.22, 4.287], [3.043, 1.159, 4.305], [3.904, 6.879, 8.732], [6.535, 7.812, 3.041], [4.78, 1.585, 0.391], [4.708, 0.801, 1.813], [1.747, 1.554, 6.631], [3.709, 6.987, 7.098], [3.333, 1.283, 2.655], [2.44, 6.091, 6.345]], "H": [[2.031, 2.934, 2.947], [1.12, 4.735, 3.074], [5.011, 5.506, 6.217], [6.397, 3.313, 2.411], [2.387, 3.378, 5.02], [4.407, 5.509, 1.78], [7.548, 3.891, 4.389], [3.755, 3.535, 4.182], [6.071, 3.279, 4.852], [0.757, 5.98, 4.644], [0.997, 0.867, 1.78], [5.229, 2.582, 3.469], [7.208, 6.684, 6.352], [8.765, 4.524, 6.21], [0.102, 4.064, 3.768], [6.341, 5.385, 4.227], [7.338, 4.866, 6.336], [0.815, 3.401, 8.458], [5.337, 4.466, 3.356], [8.864, 6.7, 6.161]], "N": [[5.559, 5.443, 3.57], [6.464, 7.076, 6.934], [1.179, 1.091, 0.791], [1.044, 3.712, 0.507], [2.686, 2.653, 2.219], [3.445, 5.212, 1.999], [3.28, 3.896, 5.008], [0.69, 4.071, 6.537], [8.22, 3.416, 3.78]]}}, "structure_relaxed_by_dft": {"cubic_cell_side_angstrom": 8.914, "positions_angstrom": {"B": [[5.138, 4.491, 6.929], [6.864, 8.516, 7.281], [0.276, 5.988, 8.365], [2.803, 5.964, 0.742], [3.001, 5.365, 7.946], [5.384, 7.196, 0.498], [2.399, 7.847, 6.383], [0.776, 8.482, 3.059], [5.772, 1.119, 7.922], [7.807, 6.668, 2.843], [2.031, 2.442, 0.807], [5.017, 1.441, 3.419], [0.747, 6.713, 6.883], [0.391, 7.683, 8.427], [1.064, 8.7, 7.168], [7.682, 0.686, 4.887], [7.797, 5.233, 0.031], [2.465, 8.76, 3.244], [6.79, 2.384, 7.11], [5.071, 6.845, 6.268], [4.78, 1.639, 6.399], [6.282, 5.721, 0.67], [1.558, 0.171, 5.512], [7.406, 3.503, 8.498], [6.347, 8.661, 0.036], [7.623, 2.404, 0.956], [3.375, 2.445, 8.73], [1.238, 6.776, 0.803], [1.593, 5.083, 0.062], [0.57, 6.944, 2.35], [0.289, 0.791, 3.982], [8.104, 8.253, 2.077], [8.206, 0.11, 6.446], [1.666, 8.7, 0.019], [6.136, 2.574, 0.089], [6.744, 4.093, 7.023], [1.321, 5.148, 7.265], [3.2, 2.195, 7.091], [4.103, 3.331, 6.194], [3.783, 3.9, 7.817], [7.584, 5.265, 1.785], [6.267, 0.414, 2.47], [0.587, 2.669, 6.149], [4.608, 0.674, 5.048], [0.095, 6.885, 4.011], [7.417, 0.686, 1.137], [8.026, 8.367, 0.29], [6.165, 0.211, 4.252], [5.223, 8.076, 1.904], [6.235, 6.168, 2.419], [0.046, 8.361, 4.887], [4.645, 3.349, 0.493], [3.622, 3.751, 1.726], [5.834, 4.407, 8.59], [3.033, 5.992, 3.286], [4.057, 0.957, 7.887], [1.522, 1.781, 4.943], [4.867, 7.857, 4.749], [8.528, 3.836, 0.907], [3.704, 7.551, 3.411], [2.944, 5.358, 4.88], [6.723, 7.062, 8.453], [7.6, 3.548, 2.36], [7.964, 1.771, 6.171], [1.395, 5.736, 3.578], [5.761, 3.155, 5.966], [0.163, 1.341, 7.377], [8.742, 1.262, 0.134], [3.182, 8.503, 4.852], [8.666, 2.206, 4.603], [2.819, 7.739, 0.709], [3.538, 8.503, 1.968], [3.26, 8.377, 8.031], [4.418, 6.255, 4.269], [3.019, 1.16, 4.304], [3.935, 6.874, 8.729], [6.556, 7.823, 3.043], [4.798, 1.629, 0.407], [4.719, 0.829, 1.813], [1.743, 1.556, 6.643], [3.654, 6.944, 7.08], [3.357, 1.305, 2.661], [2.389, 6.106, 6.322]], "H": [[2.018, 2.94, 2.948], [1.094, 4.701, 3.054], [5.051, 5.474, 6.124], [6.415, 3.486, 2.348], [2.467, 3.28, 4.951], [4.415, 5.539, 1.775], [7.428, 3.768, 4.408], [3.825, 3.548, 4.154], [6.075, 3.295, 4.847], [0.659, 5.845, 4.632], [1.083, 0.825, 1.744], [5.274, 2.596, 3.468], [7.209, 6.731, 6.348], [8.666, 4.46, 6.324], [0.011, 4.13, 3.891], [6.324, 5.395, 4.314], [7.342, 4.893, 6.371], [0.865, 3.367, 8.446], [5.348, 4.468, 3.413], [8.792, 6.58, 6.099]], "N": [[5.567, 5.445, 3.63], [6.44, 7.1, 6.913], [1.22, 1.091, 0.76], [1.088, 3.686, 0.493], [2.69, 2.673, 2.224], [3.462, 5.224, 2.0], [3.317, 3.884, 4.974], [0.66, 4.064, 6.518], [8.184, 3.424, 3.806]]}}, "run_times": ["melt and quenches on learned NEPs in LAMMPS, and an anneal on PET-MAD-S 1.6, 6 runs (112 to 114 atoms): 7,061 to 7,280 s each on 4 vCPUs (AMD EPYC).", "r²SCAN+rVV10 relaxation in VASP, 6 runs (112 to 114 atoms): 571 to 1,601 s each on 16 vCPUs (AMD EPYC, Intel Xeon).", "r²SCAN response to a field in VASP, 2 runs (112 atoms): 939 to 1,487 s each on 16 vCPUs (AMD EPYC).", "r²SCAN+rVV10 force constants in VASP, with no result: 377 s on 16 vCPUs (AMD EPYC).", "r²SCAN+rVV10 elastic constants in VASP, 6 runs (112 to 114 atoms): 494 to 1,246 s each on 16 vCPUs (AMD EPYC, Intel Xeon).", "HSE06 levels in VASP, 4 runs (112 to 114 atoms): 45 to 60 s each on 16 vCPUs (AMD EPYC, Intel Xeon).", "r²SCAN optical spectrum in VASP, 4 runs (112 to 114 atoms): 160 to 330 s each on 16 vCPUs (AMD EPYC, Intel Xeon).", "r²SCAN response to a field in VASP, with no result, 2 runs: 2,132 to 2,172 s each on 16 vCPUs (AMD EPYC, Intel Xeon).", "r²SCAN+rVV10 force constants in VASP (112 atoms): 452 s on 16 vCPUs (Intel Xeon)."]}